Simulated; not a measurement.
{"title": "Selective deposition: binding and first reactions of SiMe₃(NMe₂) [(dimethylamino)trimethylsilane] on hydroxylated hexagonal La₂O₃(0001), with 10.0 OH per nm²", "notation": "A star marks what is bound to the surface. Me is methyl and NMe₂ is dimethylamido.", "series": [{"series": "Selective deposition: SiMe₃(NMe₂) [(dimethylamino)trimethylsilane] on each surface", "what_changes": "the surface"}, {"series": "Selective deposition: each inhibitor on hydroxylated hexagonal La₂O₃(0001), with 10.0 OH per nm²", "what_changes": "the inhibitor"}], "method": {"slab": "The slab was cut from the bulk crystal, with 2 layers of five planes, of which the lowest is held. Water was split on it, at places that were sought with the learned potential PET-MAD and ranked in r²SCAN+rVV10. Its top layer is an oxyhydroxide, with one OH in twelve buried. Its back is bare and relaxed. For this record DFT relaxed all but the 45 held atoms of the slab's 108 (La₃₆H₁₂O₆₀), in a periodic cell of 11.79 by 11.79 Å at 120° (1.20 nm²) that is 32.5 Å high.", "dft": "Plane-wave PAW DFT, with a cutoff of 540 eV (around which the plane waves fade out), the Γ point alone, Gaussian smearing of 0.01 eV and a dipole correction. Each gas is one molecule in a box, at the same cutoff. Structures were converged on r²SCAN+rVV10's own forces, to 0.03 eV/Å unless a doubt says otherwise, by our optimiser, in which a learned potential only chooses the next point. Each energy is then a single point with a search for lower electronic states, magnetic ones included. The values in HSE06-D3(BJ), optB88-vdW, rev-vdW-DF2 and ωB97M-V are such single points on r²SCAN+rVV10's structures, and not those methods' own minima or saddles. The values on a finer k-mesh are single points on the same structures.", "search_for_poses": "Poses of the whole molecule were proposed by the learned potential PET-MAD-S 1.6.0 and another learned potential, from 240 starts and by brief heating. DFT relaxed 6 of the lowest. The bound state is the lowest that stayed whole, of those and of the reactions' own starts, and a lower one may exist.", "search_for_reactions": "The sorts of reaction were chosen by rule, from the molecule's groups and the face's sites. Each was searched with the potential PET-MAD (PET-MAD-S 1.6, learned from r²SCAN without spin), with D3(BJ) added, from many docked starts at a few sites of each kind and from the lowest poses, by climbing from half-made bonds and by driving them. A second search with a learned potential proposed further paths. DFT followed the likeliest paths of the likeliest sorts, going by their tops and by how firmly their products are held. A product is its own path's, and a lower one may lie at another site. A saddle has a negative curvature in DFT, and was followed down on both sides. No barrier was searched for between the gas, the bound state and a path's own start, unless its outcome or doubts say so. A lower path, or another reaction altogether, may exist.", "warnings": "The optimiser's points go through the program's interface for dynamics, which can warn of a trajectory's energy whenever the search jumps to an unrelated structure. A real change of electronic state at a given structure shows against its single point, and is then listed as a doubt.", "states": "All of these are r²SCAN+rVV10's, unless a key names another method. An atom's number is its place in the cell, and a bonded neighbour is any atom within about 1.3 times the sum of the covalent radii, which at a saddle can be a mere contact. Energies count from the surface before the step, with any arriving gas far away. An imaginary wavenumber is from DFT's curvature along a direction that the optimiser's model gave, so its size is a lower limit. A slab's gap and edges are those of the whole thin slab at its k-points, surface states and underside included, so they aren't the material's own. Where a molecule has no bound empty level, its LUMO is a state of its box. The dipole is the whole cell's, and is positive where its positive end is on top. Lists of vibrations hold the other atoms still, and so can give a smaller imaginary one. Positions are those of the molecule and the atoms that hold it, with the vacuum along +z."}, "known_errors": ["This method's transition states missed our check against measurements: r²SCAN+rVV10 put 18 of 19, mostly of small molecules on silicon and metals, lower against the gas than experiments do, and was off by 0.38 eV on average (76% of their mean size, or 3.7 decades in a rate at 250 °C), and rev-vdW-DF2 by 0.30 eV (59%). A second check judged r²SCAN+rVV10's mean errors by pass marks that we fixed beforehand. Its measurements are mostly of small molecules, and its desorptions mostly of weakly bound ones, near 200 K. The 55 free-energy barriers to desorption from metals were 22% off, mostly too high, which passes, but is no better than guessing one value for all (rev-vdW-DF2 was 30% off, mostly too low, and misses). Without Au and Ag r²SCAN+rVV10's error is 32%, which would miss. The 31 on bare oxides and graphite were 18% off, which passes (rev-vdW-DF2 was 29% off, and misses). The 20 prefactors of desorption were 1.5 decades off, mostly too high, which only just passes, but is no better than guessing one value for all. The 16 free-energy barriers to a first reaction on metals were 26% off, mostly too low, which misses (rev-vdW-DF2 was 26% off, mostly too low, and misses). The 14 free-energy barriers to a layer's decomposition on metals were 51% off, mostly too high, which misses, and is no better than guessing one value for all (rev-vdW-DF2 was 50% off, and misses). The worst was four times too high, in a perfect layer that left its fragments no free site, and 3 more layers gave no value. The 10 chances that a precursor reacts at a collision were 4.2 decades off, too high in 8, which misses, and is no better than guessing one value for all (rev-vdW-DF2 was 4.0 decades off, too high in 8, and misses). About half of those references are our estimates from the dose that saturates a face, whereas the calculation is for its best site. The 12 chances that H₂ or CH₄ reacts at a collision with a metal were 1.6 decades off, too high in 12, which passes (rev-vdW-DF2 was 1.0 decades off, too high in 10, and passes). The 43 full layers' densities were 27% off, which misses. On metals the outcome was right for 42 of 43 molecules that react on heating, and 18 of 27 that leave whole, which misses. Another 5 of its slowest cases hadn't ended. No rate was checked for a precursor of Mo, Ru or Hf, on a native oxide, or for any precursor on a layer.", "In r²SCAN+rVV10, 39 bound states moved by 0.02 eV on average (1% of the binding), and by 0.2 eV at most. The tops of 34 fastest reactions moved by 0.11 eV (11% of the barrier): four were lower by 0.1 to 0.5 eV, and three were higher, the worst by 0.8 and 1.2 eV. Once a slower reaction's top fell by 0.5 eV, which made it the fastest. Both searches share their potentials and their rules for sites, so they can miss the same path.", "Outside the rates, energies are electronic ones, extrapolated to no smearing, with no zero-point, thermal or entropy terms and no spin–orbit coupling. They hold for this slab and coverage, and the slab's size wasn't varied for this case.", "The face is one ideal slab, without steps, defects or impurities other than any that its description names, and it carries one such molecule in each cell.", "These are calculated steps on ideal slabs, and no forecast of whether or where a film grows, even where the methods agree. A rule that we built on such steps called 22 of 50 published cases of selective deposition rightly (44%), where always saying “no selectivity” gets 25.", "The La₂O₃ slab isn't in its lowest form. The values here count from the slab as it was prepared, unless they say otherwise. We didn't test whether a state has taken a lower form."], "doubts": ["The ending has many forms. This is the lowest that a search found in this cell, and an adsorbate may bring about a lower one."], "binding": {"value": {"quantity": "adsorption energy, which is negative where it binds. With its sign turned it's the barrier to desorption, if none lies in the way of adsorption", "eV": {"r²SCAN+rVV10": -0.79, "HSE06-D3(BJ)": -0.97, "optB88-vdW": -0.88, "rev-vdW-DF2": -0.67, "ωB97M-V": -0.79, "r²SCAN+rVV10 on a finer k-mesh": -0.79}, "agreement": "The slab's 5 methods with dispersion agree on the sign, and span 0.30 eV, or 38% of r²SCAN+rVV10's value."}, "relaxed_poses_above_the_lowest_in_r²SCAN+rVV10_eV": "0.00, 0.00, 0.00, 0.01, 0.07, 0.18. These are the relaxations' own energies, before any search for a lower magnetic state.", "held_by": "1 hydrogen bond between its N and the face's H", "shortest_distances_Å": {"its N to the face's H": 1.91}, "states": {"the surface alone": {"bonded_neighbours_Å": {"La73": "O83 2.34, O67 2.35, O85 2.45, O92 2.46, O90 2.49, O102 2.64, O71 2.86", "H95": "O92 0.96"}, "bader_charges_e": {"La73": 2.14, "H95": 0.54}, "gap_eV": {"r²SCAN+rVV10": 3.76, "HSE06-D3(BJ)": 4.39}, "band_edges_from_the_vacuum_eV": {"r²SCAN+rVV10": {"highest_filled": -4.61, "lowest_empty": -0.85}, "HSE06-D3(BJ)": {"highest_filled": -5.22, "lowest_empty": -0.83}}, "dipole_e_Å": 0.69}, "the free molecule": {"bonded_neighbours_Å": {"Si109": "N123 1.73, C110 1.87, C114 1.87, C118 1.88", "H117": "C114 1.09", "N123": "C122 1.45, C124 1.45, Si109 1.73"}, "bader_charges_e": {"Si109": 3.02, "H117": 0.0, "N123": -1.51}, "homo_lumo_gap_eV": {"r²SCAN+rVV10": 4.76, "HSE06-D3(BJ)": 5.12}}, "the bound molecule": {"bonded_neighbours_Å": {"La73": "O83 2.34, O67 2.36, O92 2.43, O85 2.45, O90 2.50, O102 2.65, O71 2.90", "H95": "O92 0.98", "Si109": "N123 1.74, C110 1.87, C114 1.87, C118 1.87", "H117": "C114 1.09", "N123": "C122 1.45, C124 1.46, Si109 1.74"}, "bader_charges_e": {"La73": 2.14, "H95": 0.57, "Si109": 3.01, "H117": 0.02, "N123": -1.51, "sum over the atoms from the gas": 0.01}, "gap_eV": {"r²SCAN+rVV10": 3.68, "HSE06-D3(BJ)": 4.25}, "dipole_e_Å": 0.82}}, "vibrations": {"method": "r²SCAN+rVV10, harmonic, with imaginary wavenumbers written as negative", "moving_atoms": "C5H16NSi", "zero_point_energy_less_the_reactants_eV": 0.05, "wavenumbers_per_cm": [3367, 3094, 3093, 3092, 3091, 3089, 3080, 3078, 3068, 3012, 3005, 3005, 3001, 2995, 2943, 2938, 1518, 1498, 1488, 1477, 1468, 1459, 1456, 1452, 1445, 1440, 1437, 1432, 1298, 1274, 1267, 1260, 1181, 1167, 1118, 1082, 993, 862, 854, 848, 798, 781, 759, 745, 684, 679, 666, 663, 579, 374, 337, 329, 265, 248, 241, 236, 218, 208, 193, 175, 153, 128, 90, 85, 76, 52, 35, 23, 15]}, "positions_Å": "O67 9.18 3.26 14.34; O71 7.73 7.13 14.26; La73 8.06 4.71 15.83; O83 5.84 5.18 15.25; O85 10.11 5.85 15.13; O90 7.41 2.47 16.74; O92 7.90 6.69 17.23; H95 7.89 6.63 18.21; O102 9.89 3.60 17.39; Si109 6.35 6.21 20.50; C110 5.30 7.72 20.21; H111 5.44 8.15 19.21; H112 4.24 7.47 20.32; H113 5.51 8.51 20.94; C114 5.81 4.81 19.38; H115 4.77 4.54 19.58; H116 6.41 3.90 19.52; H117 5.89 5.11 18.33; C118 6.17 5.66 22.29; H119 6.79 4.78 22.49; H120 5.14 5.39 22.52; H121 6.48 6.45 22.98; C122 8.54 7.95 20.32; N123 8.00 6.62 20.11; C124 9.03 5.60 20.26; H125 7.77 8.71 20.15; H126 9.36 8.14 19.62; H127 8.93 8.09 21.34; H128 8.60 4.60 20.12; H129 9.50 5.62 21.25; H130 9.81 5.74 19.51"}, "reactions": [{"sort": "exchange of its NMe₂ with the face's O–H", "equation": "O–H* + SiMe₃(NMe₂) → O–SiMe₃* + HNMe₂", "reacting_bonds": {"where_the_path's_search_began": "at an OH bonded to three La, with that group's own hydrogen", "bonds_to_form": ["H94–N123", "Si109–O91"], "bonds_to_break": ["O91–H94"], "bonds_free_to_break_or_stay": ["Si109–N123"]}, "outcome": "One saddle was found on the path. At the path's start the molecule had already made a five-fold adduct with the face. Driven back in DFT, that met no clear barrier.", "values": [{"quantity": "barrier, from the bound molecule to the highest saddle", "eV": {"r²SCAN+rVV10": 1.01, "HSE06-D3(BJ)": 1.02, "optB88-vdW": 1.1, "rev-vdW-DF2": 1.07, "ωB97M-V": 1.09, "r²SCAN+rVV10 on a finer k-mesh": 1.01}, "agreement": "The slab's 5 methods with dispersion span 0.09 eV, or 9% of r²SCAN+rVV10's value."}, {"quantity": "energy of the highest saddle, from the reactants apart", "eV": {"r²SCAN+rVV10": 0.22, "HSE06-D3(BJ)": 0.05, "optB88-vdW": 0.22, "rev-vdW-DF2": 0.4, "ωB97M-V": 0.3, "r²SCAN+rVV10 on a finer k-mesh": 0.22}, "agreement": "The slab's 5 methods with dispersion agree on the sign, and span 0.35 eV, or 159% of r²SCAN+rVV10's value."}, {"quantity": "reaction energy with all the products on the surface, from the reactants apart", "eV": {"r²SCAN+rVV10": -1.79, "HSE06-D3(BJ)": -2.04, "optB88-vdW": -1.87, "rev-vdW-DF2": -1.61, "ωB97M-V": -1.78, "r²SCAN+rVV10 on a finer k-mesh": -1.79}, "agreement": "The slab's 5 methods with dispersion agree on the sign, and span 0.43 eV, or 24% of r²SCAN+rVV10's value."}, {"quantity": "reaction energy with the by-product in the gas, from the reactants apart", "eV": {"r²SCAN+rVV10": -1.12, "HSE06-D3(BJ)": -1.31, "optB88-vdW": -1.14, "rev-vdW-DF2": -0.99, "ωB97M-V": -1.13, "r²SCAN+rVV10 on a finer k-mesh": -1.12}, "agreement": "The slab's 5 methods with dispersion agree on the sign, and span 0.32 eV, or 29% of r²SCAN+rVV10's value."}, {"quantity": "desorption energy of the by-product, which includes the surface's relaxation afterwards, with no barrier searched for", "eV": {"r²SCAN+rVV10": 0.67, "HSE06-D3(BJ)": 0.73, "optB88-vdW": 0.73, "rev-vdW-DF2": 0.62, "ωB97M-V": 0.65, "r²SCAN+rVV10 on a finer k-mesh": 0.67}, "agreement": "The slab's 5 methods with dispersion agree on the sign, and span 0.11 eV, or 16% of r²SCAN+rVV10's value."}], "states": [{"state": "the path's start", "is": "a minimum", "energy_eV": 0.17, "lengths_Å": {"H94–N123": 2.08, "Si109–O91": 1.83, "O91–H94": 0.97, "Si109–N123": 1.95}, "bonded_neighbours_Å": {"O91": "H94 0.97, Si109 1.83, La79 2.64, La76 2.65", "H94": "O91 0.97", "Si109": "O91 1.83, C114 1.89, C110 1.93, C118 1.98, N123 1.95", "N123": "C122 1.45, C124 1.45, Si109 1.95"}, "bader_charges_e": {"O91": -1.42, "H94": 0.58, "Si109": 3.03, "N123": -1.34, "sum over the atoms from the gas": 0.0}, "gap_eV": {"r²SCAN+rVV10": 3.28, "HSE06-D3(BJ)": 3.96}, "dipole_e_Å": 0.13, "other_bonds_since_the_reactants": "La75–O91 parted"}, {"state": "the saddle", "is": "a saddle", "energy_eV": 0.22, "lengths_Å": {"H94–N123": 1.59, "Si109–O91": 1.78, "O91–H94": 1.03, "Si109–N123": 2.08}, "angles_deg": {"O91–H94–N123": 128, "Si109–N123–H94": 66, "H94–O91–Si109": 89, "N123–Si109–O91": 75}, "imaginary_wavenumber_per_cm": 78, "bonded_neighbours_Å": {"O91": "H94 1.03, Si109 1.78, La79 2.64, La76 2.66", "H94": "O91 1.03", "Si109": "O91 1.78, C114 1.89, C110 1.90, C118 1.96, N123 2.08", "N123": "C122 1.45, C124 1.45, Si109 2.08"}, "bader_charges_e": {"O91": -1.48, "H94": 0.59, "Si109": 3.02, "N123": -1.3}, "gap_eV": {"r²SCAN+rVV10": 3.25, "HSE06-D3(BJ)": 3.93}, "dipole_e_Å": 0.18, "other_bonds_since_the_reactants": "La75–O91 parted"}, {"state": "the path's end", "is": "a minimum", "energy_eV": -1.79, "lengths_Å": {"H94–N123": 1.03, "Si109–O91": 1.62, "O91–H94": 5.92, "Si109–N123": 5.6}, "bonded_neighbours_Å": {"O91": "Si109 1.62, La76 2.49, La79 2.63, La75 2.82", "H94": "N123 1.03", "Si109": "O91 1.62, C114 1.87, C110 1.88, C118 1.88", "N123": "H94 1.03, C124 1.45, C122 1.46"}, "bader_charges_e": {"O91": -1.59, "H94": 0.43, "Si109": 3.05, "N123": -1.11}, "gap_eV": {"r²SCAN+rVV10": 3.85, "HSE06-D3(BJ)": 4.49}, "dipole_e_Å": 0.61}, {"state": "the surface after the step", "is": "a minimum", "lengths_Å": {"Si109–O91": 1.62}, "bonded_neighbours_Å": {"O91": "Si109 1.62, La76 2.49, La79 2.59, La75 2.99", "Si109": "O91 1.62, C114 1.87, C118 1.88, C110 1.89"}, "bader_charges_e": {"O91": -1.59, "Si109": 3.05}, "gap_eV": {"r²SCAN+rVV10": 3.86, "HSE06-D3(BJ)": 4.51}, "band_edges_from_the_vacuum_eV": {"r²SCAN+rVV10": {"highest_filled": -4.83, "lowest_empty": -0.97}, "HSE06-D3(BJ)": {"highest_filled": -5.46, "lowest_empty": -0.95}}, "dipole_e_Å": 0.54}, {"state": "the leaving gas", "is": "a molecule of C₂H₇N", "lengths_Å": {"H94–N123": 1.01}, "bonded_neighbours_Å": {"H94": "N123 1.01", "N123": "H94 1.01, C122 1.45, C124 1.45"}, "bader_charges_e": {"H94": 0.34, "N123": -1.03}, "homo_lumo_gap_eV": {"r²SCAN+rVV10": 5.15, "HSE06-D3(BJ)": 5.6}}], "vibrations_at_its_top": {"method": "r²SCAN+rVV10, harmonic, with imaginary wavenumbers written as negative", "moving_atoms": "C5H16NOSi", "zero_point_energy_less_the_reactants_eV": 0.03, "wavenumbers_per_cm": [3104, 3100, 3080, 3075, 3074, 3053, 3025, 3014, 3003, 2999, 2951, 2949, 2939, 2914, 2889, 2595, 1516, 1495, 1486, 1476, 1471, 1465, 1459, 1455, 1451, 1448, 1441, 1423, 1262, 1257, 1242, 1221, 1204, 1173, 1146, 1108, 1067, 997, 931, 857, 833, 805, 774, 716, 684, 661, 638, 562, 556, 492, 400, 358, 351, 328, 316, 312, 307, 283, 261, 229, 217, 210, 191, 167, 148, 124, 108, 89, 47, 44, 18, -81]}, "positions_Å": {"the saddle": "La76 0.03 4.63 16.18; La79 3.70 4.58 15.81; O91 2.07 4.31 17.86; H94 2.37 5.20 18.29; Si109 1.73 3.69 19.49; C110 2.81 2.77 20.75; H111 3.76 2.43 20.32; H112 3.06 3.37 21.63; H113 2.29 1.87 21.09; C114 0.10 4.35 20.20; H115 -0.63 3.54 20.27; H116 -0.31 5.13 19.56; H117 0.22 4.77 21.20; C118 1.06 2.03 18.71; H119 0.37 2.16 17.86; H120 0.51 1.44 19.45; H121 1.89 1.38 18.39; C122 2.27 6.46 20.74; N123 2.77 5.47 19.81; C124 4.19 5.29 20.01; H125 1.24 6.72 20.52; H126 2.86 7.39 20.68; H127 2.32 6.13 21.79; H128 4.60 4.57 19.29; H129 4.45 4.93 21.02; H130 4.74 6.24 19.87", "the surface after the step": "La75 1.90 1.24 15.68; La76 0.00 4.61 16.11; La79 3.66 4.56 15.87; O91 1.85 3.64 17.46; Si109 1.75 3.34 19.06; C110 3.45 3.18 19.85; H111 3.95 2.23 19.62; H112 4.12 3.99 19.54; H113 3.37 3.22 20.94; C114 0.85 4.74 19.94; H115 0.73 4.53 21.00; H116 -0.14 4.90 19.51; H117 1.41 5.68 19.84; C118 0.80 1.74 19.34; H119 -0.21 1.83 18.94; H120 0.72 1.50 20.40; H121 1.28 0.89 18.85"}}, {"sort": "scission of its Si–NMe₂ bond", "equation": "SiMe₃(NMe₂) → SiMe₃* + NMe₂*, with further changes of bonds", "reacting_bonds": {"where_the_path's_search_began": "with the molecule's Si brought to an OH bonded to three La, and its N to a La atom bonded to seven O, across the bond between those", "bonds_to_form": ["Si109–O91", "N123–La75"], "bonds_to_break": ["Si109–N123"], "bonds_free_to_break_or_stay": ["O91–La75"]}, "outcome": "One saddle was found on the path.", "values": [{"quantity": "barrier, from the bound molecule to the highest saddle", "eV": {"r²SCAN+rVV10": 1.05, "HSE06-D3(BJ)": 1.04, "optB88-vdW": 1.14, "rev-vdW-DF2": 1.12, "ωB97M-V": 1.09, "r²SCAN+rVV10 on a finer k-mesh": 1.05}, "agreement": "The slab's 5 methods with dispersion span 0.10 eV, or 10% of r²SCAN+rVV10's value."}, {"quantity": "energy of the highest saddle, from the reactants apart", "eV": {"r²SCAN+rVV10": 0.25, "HSE06-D3(BJ)": 0.07, "optB88-vdW": 0.26, "rev-vdW-DF2": 0.45, "ωB97M-V": 0.3, "r²SCAN+rVV10 on a finer k-mesh": 0.26}, "agreement": "The slab's 5 methods with dispersion agree on the sign, and span 0.38 eV, or 152% of r²SCAN+rVV10's value."}, {"quantity": "reaction energy with all the products on the surface, from the reactants apart", "eV": {"r²SCAN+rVV10": -1.72, "HSE06-D3(BJ)": -1.9, "optB88-vdW": -1.72, "rev-vdW-DF2": -1.44, "ωB97M-V": -1.72, "r²SCAN+rVV10 on a finer k-mesh": -1.71}, "agreement": "The slab's 5 methods with dispersion agree on the sign, and span 0.46 eV, or 27% of r²SCAN+rVV10's value."}], "notes": ["Where two minima follow each other on the path, the saddle between them wasn't located. They can differ in conformation or in bonding."], "states": [{"state": "the saddle", "is": "a saddle", "energy_eV": 0.25, "lengths_Å": {"Si109–O91": 1.88, "N123–La75": 3.43, "Si109–N123": 2.0, "O91–La75": 3.58}, "angles_deg": {"N123–Si109–O91": 77, "La75–O91–Si109": 119, "Si109–N123–La75": 121, "O91–La75–N123": 40}, "imaginary_wavenumber_per_cm": 48, "bonded_neighbours_Å": {"La75": "O82 2.31, O89 2.38, O69 2.41, O70 2.49, O87 2.60, O65 2.61", "O91": "H94 0.99, Si109 1.88, La76 2.59, La79 2.70", "Si109": "O91 1.88, C114 1.89, C110 1.92, C118 1.93, N123 2.00", "N123": "C124 1.45, C122 1.46, Si109 2.00"}, "bader_charges_e": {"La75": 2.11, "O91": -1.42, "Si109": 3.01, "N123": -1.34, "sum over the atoms from the gas": 0.01}, "gap_eV": {"r²SCAN+rVV10": 3.56, "HSE06-D3(BJ)": 4.21}, "dipole_e_Å": 0.12}, {"state": "the path's end", "is": "a minimum", "energy_eV": -1.72, "lengths_Å": {"Si109–O91": 1.62, "N123–La75": 2.85, "Si109–N123": 3.62, "O91–La75": 3.93}, "bonded_neighbours_Å": {"La75": "O82 2.32, O89 2.40, O69 2.46, O70 2.49, O87 2.61, O65 2.65, N123 2.85", "O91": "Si109 1.62, La76 2.54, La79 2.61", "Si109": "O91 1.62, C110 1.88, C118 1.89, C114 1.89", "N123": "H94 1.02, C124 1.45, C122 1.46, La75 2.85"}, "bader_charges_e": {"La75": 2.13, "O91": -1.59, "Si109": 3.05, "N123": -1.1, "sum over the atoms from the gas": 0.38}, "gap_eV": {"r²SCAN+rVV10": 3.91, "HSE06-D3(BJ)": 4.55}, "dipole_e_Å": 0.53, "other_bonds_since_the_reactants": "H94–N123 formed, and O91–H94 parted"}], "notes_on_the_results": {"doubts": ["By the path's end, H94–N123 formed, and O91–H94 parted too. The energies include that."]}}], "rates": {"about": "Rates are by transition-state theory, from each named method's energies on r²SCAN+rVV10's structures, with a value for each temperature. The spread is the range of the methods' logarithms. rev-vdW-DF2 and optB88-vdW are close kin, so their agreement shows little. Gases are ideal, with their translation, rigid rotation, symmetry number and spin. Calculated vibrations are r²SCAN+rVV10's harmonic ones, of the whole molecule and of the surface's light atoms that it engages. A small imaginary one counts as real, and any under 50 cm⁻¹ is raised to that. Estimated vibrations come from a rule of ours, which turns a gas's rigid motions into soft vibrations and is fitted to calculated ones, so their prefactors are only typical ones. On 919 calculated states, most of them outside that fit, it misses the free energy's thermal part by 12% on average (about 13-fold in a rate at 280 °C), and by far more with bulky ligands, so it's shifted to match a like calculated state where there is one. Every site is taken to cover 0.2 nm², to match the calculated one, to ignore its neighbours and to trap each molecule that strikes it while it's empty. Desorption follows from that by detailed balance. “At once” marks a constant over kT/h, about 10¹³ s⁻¹, where this theory fails and no spread is given. A reaction's rate is how fast an unreacted site is converted for good, if that were its only reaction. A product can fall back until its by-product leaves, or until a further step uses it up, which is assumed to take a second. Only the time that a site spends unreacted is counted, so a rate can exceed that step's. The rate includes the wait for a molecule, so it can't exceed the collisions, and methods that all reach that limit may still differ on the barrier. Tunnelling, other conformers and a weakly bound molecule's free gliding are left out, so the spread isn't the whole error. These are single steps on an ideal face, and not rates of growth.", "celsius": [150, 250, 350, 450], "gas_pressure_Pa": 10, "log10_collisions_with_a_site_per_second": [4.4, 4.3, 4.3, 4.3], "the_whole_molecule": {"vibrations": "calculated", "entropy_of_adsorption_J_per_mol_K_at_250_C_and_1_bar": -190, "desorption": {"log10_prefactor_per_second_at_250_C": 18.0, "arrhenius_activation_energy_eV_at_250_C": {"r²SCAN+rVV10": 0.68, "rev-vdW-DF2": 0.56, "optB88-vdW": 0.77, "HSE06-D3(BJ)": 0.86, "ωB97M-V": 0.68}, "log10_rate_constant_per_second": {"r²SCAN+rVV10": [9.9, 11.5, 12.5, "at once"], "rev-vdW-DF2": [11.3, 12.6, "at once", "at once"], "optB88-vdW": [8.8, 10.6, 11.7, 12.6], "HSE06-D3(BJ)": [7.8, 9.7, 11.1, 12.0], "ωB97M-V": [9.9, 11.5, 12.5, "at once"], "spread": [3.5, 2.9, null, null]}}, "log10_share_of_sites_taken_if_it_did_not_react": {"r²SCAN+rVV10": [-5.5, -7.1, -8.2, -9.0], "rev-vdW-DF2": [-6.9, -8.3, -9.2, -9.8], "optB88-vdW": [-4.4, -6.2, -7.5, -8.3], "HSE06-D3(BJ)": [-3.4, -5.4, -6.8, -7.7], "ωB97M-V": [-5.5, -7.1, -8.2, -9.0], "spread": [3.5, 2.9, 2.4, 2.1]}}, "reactions": [{"equation": "O–H* + SiMe₃(NMe₂) → O–SiMe₃* + HNMe₂", "vibrations": "calculated", "over_its_transition_state_from_the_bound_molecule": {"log10_prefactor_per_second_at_250_C": 10.7, "arrhenius_activation_energy_eV_at_250_C": {"r²SCAN+rVV10": 0.95, "rev-vdW-DF2": 1.01, "optB88-vdW": 1.04, "HSE06-D3(BJ)": 0.96, "ωB97M-V": 1.03}, "log10_rate_constant_per_second": {"r²SCAN+rVV10": [-0.7, 1.5, 3.0, 4.0], "rev-vdW-DF2": [-1.4, 0.9, 2.5, 3.6], "optB88-vdW": [-1.7, 0.6, 2.2, 3.4], "HSE06-D3(BJ)": [-0.7, 1.5, 2.9, 4.0], "ωB97M-V": [-1.6, 0.8, 2.4, 3.5], "spread": [1.0, 0.9, 0.8, 0.6]}}, "log10_reverse_rate_constant_per_second": {"r²SCAN+rVV10": [-12.7, -8.3, -5.3, -3.2], "rev-vdW-DF2": [-12.6, -8.3, -5.3, -3.1], "optB88-vdW": [-13.5, -9.0, -5.9, -3.7], "HSE06-D3(BJ)": [-13.5, -9.0, -5.9, -3.7], "ωB97M-V": [-13.4, -8.9, -5.8, -3.6], "spread": [0.9, 0.7, 0.6, 0.6]}, "desorption_of_its_by_product": {"log10_prefactor_per_second_at_250_C": 16.3, "arrhenius_activation_energy_eV_at_250_C": {"r²SCAN+rVV10": 0.55, "rev-vdW-DF2": 0.51, "optB88-vdW": 0.62, "HSE06-D3(BJ)": 0.61, "ωB97M-V": 0.54}, "log10_rate_constant_per_second": {"r²SCAN+rVV10": [9.6, 10.9, 11.8, 12.4], "rev-vdW-DF2": [10.2, 11.4, 12.2, 12.7], "optB88-vdW": [8.9, 10.3, 11.3, 11.9], "HSE06-D3(BJ)": [8.9, 10.4, 11.3, 11.9], "ωB97M-V": [9.9, 11.1, 11.9, 12.5], "spread": [1.3, 1.1, 0.9, 0.8]}}, "log10_chance_that_a_colliding_molecule_reacts_before_it_leaves": {"r²SCAN+rVV10": [-10.5, -9.9, -9.5, -9.2], "rev-vdW-DF2": [-12.7, -11.7, -11.0, -10.4], "optB88-vdW": [-10.5, -9.9, -9.5, -9.2], "HSE06-D3(BJ)": [-8.5, -8.3, -8.1, -8.0], "ωB97M-V": [-11.5, -10.7, -10.2, -9.7], "spread": [4.2, 3.4, 2.9, 2.4]}, "log10_rate_per_site_per_second_if_it_were_the_only_reaction": {"r²SCAN+rVV10": [-6.2, -5.6, -5.2, -4.9], "rev-vdW-DF2": [-8.3, -7.3, -6.7, -6.2], "optB88-vdW": [-6.1, -5.6, -5.2, -4.9], "HSE06-D3(BJ)": [-4.1, -3.9, -3.8, -3.7], "ωB97M-V": [-7.1, -6.4, -5.9, -5.5], "spread": [4.2, 3.4, 2.9, 2.5]}}, {"equation": "SiMe₃(NMe₂) → SiMe₃* + NMe₂*, with further changes of bonds", "vibrations": "calculated and estimated", "over_its_transition_state_from_the_bound_molecule": {"log10_prefactor_per_second_at_250_C": 10.6, "log10_rate_constant_per_second": {"r²SCAN+rVV10": [-1.7, 0.7, 2.3, 3.4], "rev-vdW-DF2": [-2.6, -0.1, 1.6, 2.9], "optB88-vdW": [-2.8, -0.3, 1.5, 2.7], "HSE06-D3(BJ)": [-1.6, 0.7, 2.3, 3.5], "ωB97M-V": [-2.2, 0.2, 1.9, 3.1], "spread": [1.2, 1.0, 0.8, 0.8]}}, "log10_rate_per_site_per_second_if_it_were_the_only_reaction": {"r²SCAN+rVV10": [-7.2, -6.4, -5.9, -5.6], "rev-vdW-DF2": [-9.5, -8.3, -7.5, -7.1], "optB88-vdW": [-7.2, -6.5, -6.0, -5.6], "HSE06-D3(BJ)": [-5.0, -4.7, -4.5, -4.3], "ωB97M-V": [-7.8, -6.9, -6.3, -5.9], "spread": [4.5, 3.6, 3.0, 2.8]}}]}, "run_times": ["placing of the adsorbate's starts, by geometry alone: 5 s on 4 vCPUs (AMD EPYC).", "relaxations with a learned potential, and not DFT, 2 runs (130 atoms): 2 to 42 s each on one shared H100.", "anneals by molecular dynamics, and relaxations with a learned potential, and not DFT, 3 runs (120 to 130 atoms): 28 to 42 s each on one shared H100.", "search for poses with the learned potential PET-MAD-S 1.6.0 and D3 (130 atoms): 2,089 s on 16 vCPUs (AMD EPYC).", "r²SCAN+rVV10 relaxation, with the learned potential PET-MAD choosing the steps, 13 runs (108 to 130 atoms): 56 to 169 s each on 16 vCPUs (AMD EPYC, Intel Xeon).", "r²SCAN+rVV10 single point, with a search for lower electronic states, 17 runs (108 to 130 atoms): 78 to 340 s each on 16 vCPUs (AMD EPYC, Intel Xeon).", "r²SCAN+rVV10 relaxation of a molecule in the DFT code, with the learned potential PET-MAD choosing the steps, 2 runs (10 to 22 atoms): 36 to 37 s each on 8 vCPUs (AMD EPYC, Intel Xeon).", "r²SCAN+rVV10 single point of a molecule in the DFT code, with a search for lower electronic states, 4 runs (10 to 22 atoms): 38 to 72 s each on 8 vCPUs (AMD EPYC, Intel Xeon).", "search for the step's paths with the learned potential PET-MAD and D3(BJ), 2 runs (130 atoms): 5,964 to 6,083 s each on 16 vCPUs (AMD EPYC).", "first guesses at the step's saddles with the learned potential PET-MAD and D3(BJ), 2 runs (130 atoms): 504 to 793 s each on 16 vCPUs (AMD EPYC).", "searches for saddles and their ends with a learned potential, and not DFT, 6 runs (130 atoms): 27 to 466 s each on one shared H100.", "turning groups about their bonds, with no energies, 2 runs: 3 s each on 4 vCPUs (AMD EPYC).", "checks of the proposed structures with the learned potential PET-MAD and D3(BJ), 2 runs (130 atoms): 488 to 664 s each on 8 vCPUs (AMD EPYC).", "r²SCAN+rVV10 search for saddles and their ends in the DFT code, with the learned potential PET-MAD choosing the steps, 2 runs (130 atoms): 1,807 to 3,620 s each on 32 vCPUs (AMD EPYC, Intel Xeon).", "rev-vdW-DF2 single point of a molecule in the DFT code, with a search for lower electronic states, 2 runs (10 to 22 atoms): 22 to 25 s each on 8 vCPUs (AMD EPYC, Intel Xeon).", "optB88-vdW single point of a molecule in the DFT code, with a search for lower electronic states, 2 runs (10 to 22 atoms): 22 to 25 s each on 8 vCPUs (AMD EPYC, Intel Xeon).", "HSE06-D3(BJ) single point of a molecule in the DFT code, with a search for lower electronic states (22 atoms): 11 s on one H200.", "ωB97M-V single point of a molecule in the DFT code, with a search for lower electronic states (22 atoms): 17 s on one H200.", "HSE06-D3(BJ) single point of a molecule in the DFT code, with a search for lower electronic states (10 atoms): 31 s on 8 vCPUs (Intel Xeon).", "ωB97M-V single point of a molecule in the DFT code, with a search for lower electronic states (10 atoms): 86 s on 8 vCPUs (Intel Xeon).", "rev-vdW-DF2 single point, with a search for lower electronic states, 2 runs (108 to 130 atoms): 158 to 257 s each on 16 vCPUs (Intel Xeon).", "optB88-vdW single point, with a search for lower electronic states, 2 runs (108 to 130 atoms): 115 to 210 s each on 16 vCPUs (Intel Xeon).", "HSE06-D3(BJ) single point, with a search for lower electronic states, 2 runs (108 to 130 atoms): 534 to 637 s each on 16 vCPUs (AMD EPYC, Intel Xeon).", "ωB97M-V single point, with a search for lower electronic states, 2 runs (108 to 130 atoms): 916 to 2,691 s each on 16 vCPUs (AMD EPYC, Intel Xeon).", "rev-vdW-DF2 single points on 4 structures in the DFT code, with a search for lower electronic states (130 atoms): 261 s on 16 vCPUs (AMD EPYC).", "optB88-vdW single points on 4 structures in the DFT code, with a search for lower electronic states (130 atoms): 423 s on 16 vCPUs (Intel Xeon).", "HSE06-D3(BJ) single points on 4 structures in the DFT code, with a search for lower electronic states (130 atoms): 1,308 s on 16 vCPUs (Intel Xeon).", "ωB97M-V single points on 4 structures in the DFT code, with a search for lower electronic states (130 atoms): 11,827 s on 16 vCPUs (Intel Xeon).", "r²SCAN+rVV10 single points on 4 structures in the DFT code, with a search for lower electronic states (130 atoms): 1,104 s on 16 vCPUs (AMD EPYC).", "rev-vdW-DF2 single points on 3 structures in the DFT code, with a search for lower electronic states (130 atoms): 254 s on 16 vCPUs (AMD EPYC).", "optB88-vdW single points on 3 structures in the DFT code, with a search for lower electronic states (130 atoms): 322 s on 16 vCPUs (AMD EPYC).", "HSE06-D3(BJ) single points on 3 structures in the DFT code, with a search for lower electronic states (130 atoms): 1,810 s on 16 vCPUs (Intel Xeon).", "ωB97M-V single points on 3 structures in the DFT code, with a search for lower electronic states (130 atoms): 3,705 s on 16 vCPUs (AMD EPYC).", "r²SCAN+rVV10 single points on 3 structures in the DFT code, with a search for lower electronic states (130 atoms): 991 s on 16 vCPUs (AMD EPYC).", "r²SCAN+rVV10 force constants by finite differences in the DFT code, 13 runs (108 to 130 atoms): 137 to 3,515 s each on 16 vCPUs (AMD EPYC, Intel Xeon).", "r²SCAN+rVV10 force constants by finite differences in the DFT code, 2 runs (10 to 22 atoms): 246 to 930 s each on 8 vCPUs (AMD EPYC).", "r²SCAN+rVV10 search for saddles and their ends in the DFT code, with the learned potential PET-MAD choosing the steps (130 atoms): 1,194 s on 16 vCPUs (Intel Xeon)."]}